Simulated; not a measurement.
{"material": "amorphous Cu₅₀Mo₅₀", "nominal_atomic_percent": {"Cu": 50.0, "Mo": 50.0}, "how_its_cells_were_made": "The learned potential PET-MAD-S 1.6 cooled 6 melts of about 100 atoms (starting temperature 1700 to 1900 K) at 14 to 45 K/ps, with its pressure corrected to DFT's, to 45% of their starting temperature, and then to 300 K in a few ps. VASP, in r²SCAN at one k-point, without spin, then relaxed each glass's atoms and volume at 0 K. So fast a quench leaves more disorder than a real glass has, and the composition may really crystallise or unmix.", "caution": "Some of these results are doubtful; see the notes after them.", "cell": "Number 6 of 6. One cell's values scatter about the glass's.", "atoms_in_the_cell": {"Cu": 50, "Mo": 50}, "structure": {"method": "A learned potential's quench, relaxed in r²SCAN by VASP.", "cubic_cell_side_angstrom": 11.158, "positions_angstrom": {"Cu": [[5.1, 2.66, 9.16], [2.87, 9.9, 7.1], [10.78, 1.59, 9.12], [10.8, 5.84, 8.32], [4.86, 1.58, 2.02], [0.66, 7.69, 10.13], [9.83, 3.53, 7.84], [9.92, 6.09, 10.69], [1.07, 1.59, 4.62], [5.48, 3.68, 0.17], [2.12, 5.79, 4.91], [1.43, 3.9, 1.19], [4.64, 10.82, 8.6], [6.29, 1.53, 7.3], [3.13, 4.07, 8.72], [7.48, 3.22, 9.87], [10.28, 4.47, 1.36], [8.86, 1.25, 10.46], [3.26, 4.95, 11.06], [6.72, 1.58, 0.53], [8.49, 2.94, 1.16], [3.38, 2.5, 0.0], [8.44, 5.34, 8.97], [3.82, 3.7, 2.05], [6.21, 10.59, 1.34], [9.96, 3.66, 10.25], [2.99, 1.47, 8.88], [1.68, 5.46, 7.31], [1.02, 9.22, 0.94], [10.77, 1.41, 6.58], [2.26, 1.69, 2.21], [2.43, 3.57, 5.89], [4.15, 4.36, 4.35], [2.59, 10.94, 4.09], [8.48, 1.59, 8.05], [6.58, 0.78, 9.48], [1.09, 5.31, 10.17], [1.75, 3.77, 3.54], [1.12, 2.96, 7.74], [3.65, 9.06, 4.89], [4.54, 0.46, 10.87], [1.3, 2.97, 10.11], [2.6, 7.6, 6.41], [6.25, 3.77, 2.43], [9.1, 6.48, 2.02], [4.41, 6.82, 4.64], [3.59, 1.96, 4.29], [4.5, 2.95, 6.75], [1.14, 0.05, 8.13], [2.54, 1.15, 6.47]], "Mo": [[9.75, 8.42, 0.45], [10.94, 5.7, 3.68], [4.43, 5.69, 6.96], [0.46, 11.0, 2.63], [4.83, 8.44, 2.47], [6.17, 8.67, 5.37], [10.35, 2.5, 3.12], [8.44, 7.06, 4.43], [4.92, 8.19, 7.81], [5.14, 9.03, 10.62], [5.64, 5.3, 9.17], [6.47, 6.46, 2.91], [1.7, 0.44, 11.02], [3.38, 10.27, 1.65], [2.61, 9.46, 9.7], [9.43, 7.94, 8.69], [1.75, 8.09, 3.3], [7.62, 1.31, 3.07], [8.54, 2.71, 5.58], [9.1, 10.91, 1.57], [3.15, 6.08, 2.48], [6.48, 5.03, 5.18], [9.8, 0.15, 4.41], [7.11, 9.75, 7.93], [7.21, 7.5, 9.84], [9.66, 10.56, 7.75], [9.15, 8.82, 6.04], [5.25, 6.4, 0.46], [0.69, 6.62, 1.45], [7.5, 5.38, 0.39], [3.19, 6.87, 9.12], [7.32, 8.28, 1.23], [6.09, 2.34, 4.73], [6.97, 4.01, 7.36], [2.95, 7.67, 0.49], [7.67, 9.55, 3.46], [10.95, 1.69, 0.74], [7.48, 0.02, 5.62], [7.92, 10.06, 10.32], [5.29, 10.91, 3.74], [0.04, 7.21, 5.74], [7.13, 6.88, 7.2], [11.01, 3.88, 5.42], [0.59, 8.64, 7.81], [10.75, 10.24, 10.11], [4.88, 11.05, 6.09], [9.21, 5.51, 6.33], [10.36, 8.72, 3.2], [0.59, 10.0, 5.62], [8.5, 4.27, 3.57]]}}, "density": {"method": "The volume that VASP's r²SCAN gave after the learned potential's quench.", "known_error": "Against 31 measured amorphous metals it was 3% high on average, and its root-mean-square error in a change was 9%.", "g_per_cm3": 9.53}, "resistivity": {"method": "Calculated by the Kubo–Greenwood formula, in r²SCAN without spin, by our plane-wave PAW DFT code, at 500 eV on a shifted 3×3×3 mesh. The formula's delta function is broadened to a half-width of 0.1 eV at 1/e of its height. The conductivity is averaged over the axes. The structure is VASP's relaxed one, with no thermal motion, so the temperature enters only by the Fermi function. Spin–orbit coupling, localisation beyond the cell, and a real sample's impurities, voids and surfaces are left out.", "known_error": "It narrowly missed our bar on 93 measured amorphous metals with under 40% of Mn, Fe and Co. It was about 10% low on average, and the root-mean-square error of the logarithm was 26% (32% among films), against 53% for one constant. By a split made afterwards, the 71 that are based on transition metals give 21% against 28%, with 83% of clearly different pairs in the right order, where our bar is 85%. All ten that measure over 300 µΩ cm came out at 0.4 to 0.7 of that. Only one of the 93 held nitrogen, and none was a boride or phosphide of an early transition metal.", "at_300_k_microohm_cm": 118.0, "at_other_broadenings_microohm_cm": {"0.05 eV": 126.0, "0.2 eV": 115.0, "0.4 eV": 116.0}, "notes_on_the_results": {"cautions": ["Among the checked alloys that were calculated at 100 to 200 µΩ cm, one constant did as well as this method (22%), so a small difference from another such alloy may not be real."]}}, "density_of_states": {"method": "Our sums over the same levels, in r²SCAN without spin, by our plane-wave PAW DFT code, each broadened by exp(−x²/s²) with s = 0.15 eV, and counting both spins.", "known_error": "It wasn't checked against measurements. A measured Sommerfeld coefficient is larger than the bare one, by the electrons' coupling to vibrations and spins.", "at_the_fermi_level_per_ev_and_atom": 0.63}, "notes_on_the_results": {"caution": ["Some or all of this alloy's cells have partly unmixed, into domains about as wide as a cell. So the values can depend on the cell's size, and needn't be a uniform glass's."]}, "run_times": ["r²SCAN ground state and Kubo–Greenwood sums in our DFT code (100 atoms): 277 s on 16 vCPUs (AMD EPYC)."]}